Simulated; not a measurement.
{"formula": "NbPt6Sn", "space_group": "P4/mmm", "property": "relaxed structure and formation energy", "method": {"name": "r²SCAN", "program": "our DFT code", "known_error": "On alloys and other crystals with few anions or none in our tests, it missed measured formation enthalpies by 0.05 eV per atom and volumes by 1.5% on average. Its competing phases and elements may have used any of our builds. Put on one zero, their energies agreed within 0.13 meV per atom in nine of ten, but about one magnetic run in fifty ended in another state."}, "notes": ["A learned potential took the relaxation's first steps, and DFT finished it. No distortion of lower symmetry was looked for, except any that an order of spins or orbitals brings, so the crystal may be unstable against one.", "The values with spin–orbit coupling rest on a further run, with no atom moved. All the others leave it out. In our tests on six compounds, our DFT code and VASP differed by 0.01 eV per atom on average in the coupling's effect on the formation energy.", "The hull is built from a list of measured and predicted phases of these elements, in the same method. Most of those were relaxed by a learned potential and then loosely by DFT, which in a few left the potential's cell as it was.", "In our tests the cohesive energies of 22 transition metals missed by 0.4 eV per atom on average, and a compound carries its elements' errors in proportion.", "The states at the Fermi level are averaged over about 0.1 eV.", "A label such as Pt1 counts that element's sites, in the structure's order.", "The formation energy is relative to bcc Nb, fcc Pt and grey Sn.", "Our list of phases has no other structure of this formula, so none was compared.", "r²SCAN puts grey tin, the reference for Sn, about 0.1 eV per atom too far below white tin, the metal (against the real difference in Mehl et al., arXiv:2010.07168). So a metal's formation energy can be about 0.1 eV too high for each Sn atom, as our fit to measured intermetallics also finds, with a wide scatter. That changes its energy above the hull only where elemental Sn is a competing phase."], "values": {"formation_energy_eV_per_atom": -0.523, "energy_above_hull_meV_per_atom": 35, "cohesive_energy_eV_per_atom": 6.0, "band_gap_eV": 0.0, "states_at_fermi_level_per_eV_per_atom": 0.61, "unenhanced_sommerfeld_coefficient_mJ_per_K2_per_mol_of_atoms": 1.43, "density_g_per_cm3": 17.88, "volume_Å3_per_atom": 16.04, "magnetic_order": "none", "formation_energy_with_spin_orbit_eV_per_atom": -0.492, "band_gap_with_spin_orbit_eV": 0.0, "states_at_fermi_level_with_spin_orbit_per_eV_per_atom": 0.64, "dimensions_of_bonding": 3, "is_polar": false, "nearest_neighbours_Å": {"Nb–Pt": 2.77, "Pt–Pt": 2.77, "Pt–Sn": 2.82}, "neighbours": {"Nb": "12 Pt (8 at 2.77 and 4 at 2.82 Å) [cuboctahedron]", "Pt1": "8 Pt at 2.77 Å and 4 Nb at 2.82 Å [cuboctahedron]", "Pt2": "4 Sn at 2.82 Å and 8 Pt at 2.90 Å [cuboctahedron]", "Pt3": "2 Nb at 2.77 Å, 8 Pt (2 at 2.77, 4 at 2.82 and 2 at 2.90 Å) and 2 Sn at 2.90 Å [cuboctahedron]", "Sn": "12 Pt (4 at 2.82 and 8 at 2.90 Å) [cuboctahedron]"}, "shortest_distances_of_other_pairs_Å": {"Nb–Nb": 3.99, "Sn–Sn": 3.99}, "lowest_mixture_of_other_formulas": [{"formula": "NbPt3", "space_group": "Pmmn", "share_of_atoms": 0.5, "formation_energy_eV_per_atom": -0.724, "structure_is_from": "the Materials Project"}, {"formula": "Pt3Sn", "space_group": "Pm-3m", "share_of_atoms": 0.5, "formation_energy_eV_per_atom": -0.393, "structure_is_from": "the Materials Project"}], "energy_above_that_mixture_meV_per_atom": 35}, "structure": {"cell": {"a": 3.993, "c": 8.05}, "sites": [["Nb", "1a", 0, 0, 0], ["Pt", "1c", 0.5, 0.5, 0], ["Pt", "1d", 0.5, 0.5, 0.5], ["Pt", "4i", 0, 0.5, 0.2383], ["Sn", "1b", 0, 0, 0.5]], "relaxed_in": "r²SCAN", "before_relaxation": {"source": "a calculated one from the Alexandria database", "space_group": "P4/mmm", "cell": {"a": 4.023, "c": 8.123}, "sites": [["Nb", "1a", 0, 0, 0], ["Pt", "1c", 0.5, 0.5, 0], ["Pt", "1d", 0.5, 0.5, 0.5], ["Pt", "4i", 0, 0.5, 0.2384], ["Sn", "1b", 0, 0, 0.5]]}}, "notes_on_the_results": {"notes": ["No lower state came from starting with parallel or opposed spins."]}, "run_times": {"relaxation_and_ground_state": ["The learned potential PET-MAD, first guess at the structure, which DFT may not use (8 atoms): 11 s on 4 vCPUs (AMD EPYC).", "Our DFT code, r²SCAN single point, 10 runs: from 10 s (8 atoms, 294 k-points, spin-polarised, light settings) to 29 s (16 atoms, 150 k-points, spin-polarised, light settings) on 4 vCPUs (AMD EPYC), summing to 2.4 min.", "Our DFT code, r²SCAN single point, 2 runs (16 atoms, spin-polarised, light settings): 11 s (196 k-points) and 12 s (150 k-points) on 16 vCPUs (AMD EPYC).", "Our DFT code, r²SCAN relaxation (8 atoms, 294 k-points, 4 steps): 15 s on 4 vCPUs (AMD EPYC).", "Our DFT code, r²SCAN single point with band energies (8 atoms, 384 k-points, bands at 164 k-points): 16 s on 4 vCPUs (AMD EPYC).", "Our DFT code, r²SCAN single point with density of states (8 atoms, 144 k-points, 1,152-point k-mesh for the density of states): 15 s on 4 vCPUs (AMD EPYC).", "Our DFT code, r²SCAN+SOC single point with density of states (8 atoms, 144 k-points, 1,152-point k-mesh for the density of states): 14 s on 16 vCPUs (AMD EPYC).", "Together these used 23 vCPU-minutes."]}}